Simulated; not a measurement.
{"formula": "Ag5PTe2S4", "space_group": "Amm2", "property": "plasma frequency and Fermi velocity", "method": {"name": "r²SCAN", "program": "The DFT code and BoltzTraP2 26.3.1", "known_error": "In our tests on 28 metals, its plasma frequencies missed the measured ones by 13% in the median and were mostly too high, most of all in the magnets Fe and FeSn, at 1.7 and 2.6 times the measured."}, "notes": ["BoltzTraP2 interpolated the bands from 13761 irreducible k-points. The sums over the Fermi surface are at 300 K, without spin–orbit coupling. The plasma frequency is Drude's, unscreened. All electrons are taken to have one mean free path λ, which isn't calculated. Correlations that make electrons heavier are left out.", "The remaining notes are on the crystal's structure and ground state.", "r²SCAN puts Cu's and Ag's filled d levels too high, so such a compound's gap is typically 0.6 to 1.1 eV too narrow, and can close."], "caution": "Some of these results are doubtful; see the notes after them.", "structure": {"cell": {"a": 8.122, "b": 11.339, "c": 6.024}, "sites": [["Ag", "2a", 0, 0, 0], ["Ag", "8f", 0.2972, 0.1884, 0.4881], ["P", "2b", 0.5, 0, 0.0679], ["Te", "4d", 0, 0.205, 0.7283], ["S", "4c", 0.289, 0, 0.2592], ["S", "4e", 0.5, 0.1476, 0.8657]], "relaxed_in": "r²SCAN", "starting_structure": "a calculated one from the Alexandria database"}, "values": {"plasma_frequency_eV": 0.77, "rms_fermi_velocity_1e5_m_per_s": 4.3, "resistivity_times_mean_free_path_1e-16_ohm_m2": 463, "lowest_plasma_frequency_eV": 0.13, "highest_plasma_frequency_eV": 1.29, "resistivity_times_mean_free_path_along_best_axis_1e-16_ohm_m2": 183, "resistivity_times_mean_free_path_along_worst_axis_1e-16_ohm_m2": null}, "ground_state": {"method": "r²SCAN", "program": "dft", "energy_above_hull_meV_per_atom": 61, "magnetic_order": "none"}, "notes_on_the_results": {"notes": ["The plasma frequency is 1.29 eV along c, 0.31 along b and 0.13 along a, with a root mean square of 0.77. On their own k-mesh, these sums have 0.028 states per eV and atom at the Fermi level.", "The resistivity times λ is 183 × 10⁻¹⁶ Ω m² along c, 1300 along b and 3900 along a, with a harmonic mean of 463. A product of over 999 isn't given as a value, since it is only rough, and the k-mesh's noise can make it far too low.", "These figures aren't quite converged: between the two densest k-meshes that were used, the lowest, the middle and the highest plasma frequency differ by 0.02, 0.00 and 0.06 eV, and their root mean square by 4%.", "A plasma frequency under 0.2 eV may be mostly the k-mesh's noise.", "Its free electrons move almost only along one direction. Such a metal often opens a gap by a Peierls distortion, which needs a larger cell or less symmetry than the relaxation allows.", "In this method it has few carriers, whose number rests on a slight overlap of the bands, so these figures are only rough.", "The remaining notes are on the crystal's structure and ground state.", "Started from a learned potential's guess instead, DFT relaxes the crystal into another form, with space group Amm2 and 23.53 Å³ per atom, which is 11 meV per atom lower, and which the energy above the hull doesn't count."]}, "run_times": {"this_property": ["r²SCAN single point with band energies, 32 runs (12 atoms, 90 k-points): from 14 s (bands at 60 k-points) to 1.7 min (bands at 1,059 k-points) on 16 vCPUs, summing to 36 min.", "BoltzTraP2, band interpolation and Boltzmann transport, 5 runs (12 atoms, 3 bands): from 2 s (60 irreducible k-points) to 33 s (2,313 irreducible k-points) on 4 vCPUs, summing to 46 s.", "BoltzTraP2, band interpolation and Boltzmann transport, 2 runs (12 atoms, 3 bands): 2.2 min (6,486 irreducible k-points) and 13 min (13,761 irreducible k-points) on 32 vCPUs (Intel Xeon).", "Together these used 18 vCPU-hours."]}}